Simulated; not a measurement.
{"formula": "Ni4Nb2O9", "space_group": "Pbcn", "property": "core-level shift in X-ray photoemission", "of": {"line": "Nb 3d", "reference": "niobium, in space group 229"}, "method": {"name": "r²SCAN without a U or spin–orbit coupling, with a core electron taken out of one atom in a supercell of 120 atoms, and the valence electrons relaxed (ΔSCF). Our own script subtracts the reference crystal's result", "program": "VASP 6.6.1, with our DFT code and pydefect 0.10.1 for a charged supercell's images", "known_error": "Our only tests on magnets were ten lines of Fe, Co, Ni, NiO, Co₃Sn₂S₂, CuBi₂O₄ and VN (to which r²SCAN gives moments), of which divalent Cu's lay 1.5 eV below the measured one, and the others from 0.7 below to 0.4 above, while in ionic oxides without moments most lines were about 1 eV too high."}, "notes": ["The hole leaves the supercell charged. The screening part includes a correction of +0.33 eV for its periodic images, with the electrons' permittivity of 5.3 to 5.7 that our DFT code gives in PBEsol+U.", "Counted from the valence band's top, as the known error's measurements of such crystals are too, a shift tells as much of that top as of the atom's charge. Counted from the Fermi level, as most spectra are, the line would lie higher by up to that top's real distance from the conduction band. The top is r²SCAN's, whose error differs between kinds of state, so a small shift between two crystals with unlike tops may be the functional's.", "A positive shift is a higher binding energy than the reference's. The initial-state part is from the level's depth in the ground state, and the screening part is positive where the hole is screened less well than in the reference. Satellites, vibrations and surfaces are left out.", "The level's depth is from the crystal's own cell, and the screening part from two runs of the supercell with the same settings, with the hole and without. There the hole's atom is a species of its own, and the others may have softer PAW files.", "The reference was calculated at its measured structure.", "The remaining notes are on the crystal's structure and ground state.", "In our tests on oxides of divalent Mn or Ni, the gap in r²SCAN with a U was mostly too narrow, by up to 1.8 eV.", "r²SCAN+U can choose the wrong magnetic order, or give one to a crystal that really has none."], "values": {"binding_energy_from_the_valence_band_top_eV": 205.35, "binding_energy_shift_eV": 3.05, "initial_state_part_eV": 1.64, "screening_part_eV": 1.41, "counted_from": "the valence band's top", "reference_counted_from": "the Fermi level"}, "structure": {"cell": {"a": 8.734, "b": 5.078, "c": 14.343}, "sites": [["Ni", "8d", 0.1638, -0.004, 0.187], ["Ni", "8d", 0.1649, 0.0067, 0.502], ["Nb", "8d", 0.0303, 0.5041, 0.8551], ["O", "4c", 0, 0.785, 0.25], ["O", "8d", 0.0048, 0.1652, 0.0856], ["O", "8d", 0.1491, 0.348, 0.2512], ["O", "8d", 0.1654, 0.3338, 0.5967], ["O", "8d", 0.1698, 0.3288, 0.9274]], "relaxed_in": "r²SCAN+U (U = 2.4 eV on Ni)", "starting_structure": "a measured one from the Crystallography Open Database"}, "ground_state": {"method": "r²SCAN+U", "program": "our DFT code", "energy_above_hull_meV_per_atom": 12, "magnetic_order": "ferrimagnetic"}, "notes_on_the_results": {"notes": ["The spins were started in the crystal's ferrimagnetic order, but without its U. The reference, niobium, is calculated with no moments allowed, so any shift includes what the moments themselves do.", "The remaining notes are on the crystal's structure and ground state.", "Its opposed Ni moments are equal, as in an antiferromagnet, and it counts as ferrimagnetic only because no symmetry relates their sites."]}, "run_times": {"this_property": ["Our DFT code, PBEsol+U DFPT permittivity and Born charges with their ground state (60 atoms, 30 k-points, 48-point k-mesh for the field's response in a reduced basis, spin-polarised): 19 min on 32 vCPUs (AMD EPYC).", "pydefect, image-charge correction: 2 s on 4 vCPUs (Intel Xeon).", "Its runs, timed or not, include those on its reference."]}}